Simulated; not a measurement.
{"material": "A free film of polar orthorhombic (Pca2₁) HfO2 with (111) faces, 5 layers of cations thick, with its lattice free, bare", "series": ["A free film of polar orthorhombic (Pca2₁) HfO2 with (111) faces, 5 layers of cations thick, bare. What changes is the strain.", "A free film of HfO2 with faces that come from the fluorite cube's {111}, 5 layers of cations thick, with its lattice free, bare. What changes is the phase and its face.", "A free film of a compound in the phase polar orthorhombic (Pca2₁) with (111) faces, 5 layers of cations thick, with its lattice free, bare. What changes is the compound.", "A free film of polar orthorhombic (Pca2₁) HfO2 with (111) faces, with its lattice free, bare. What changes is the thickness.", "A free film of polar orthorhombic (Pca2₁) HfO2 with (111) faces, 5 layers of cations thick, with its lattice free. What changes is what cancels the polarisation's bound charge."], "method": "Plane-wave PAW DFT in VASP 6.6.1, with static nuclei and a 600 eV cutoff, on a neutral periodic film of Hf20O40 with 14 Å of vacuum and a dipole correction. It was cut from the crystal's r²SCAN+rVV10 structure (indexed on a cell of 5.225, 5.015 and 5.038 Å at 90.0°, 90.0° and 90.0°), with a face of 7.108 × 7.242 Å at 60.8°. Energies are on a 1×2 k-mesh that is shifted off Γ. Levels are on a 2×2 one with Γ, which can miss a band's edge, and so are HSE06's energies, as differences from r²SCAN+rVV10's. One-shot HSE06 is HSE06's energy and levels on r²SCAN+rVV10's orbitals, without self-consistency. There is no vibrational energy, substrate or electrode. It began as the film that was found at that lattice with the help of the learned potential PET-MAD, whose search is in its own record, and r²SCAN+rVV10 then relaxed its atoms and its face's cell, with steps from PET-MAD. Areas are those before that, and its bonds are compared with the crystal's with that strain undone. Every atom was free, with no symmetry. The other functionals' values are single points on that structure and on its crystal's. By our own marks, a film keeps its phase if at most a twentieth of its middle layers' bonds break, as few are new, and as vectors they lie within 0.35 Å of the crystal's on average. A bond that moves by over 1.2 Å counts as broken.", "known_errors": ["r²SCAN+rVV10's bare surface energies, as means over Wulff shapes, against 17 measured on oxides, nearly all by calorimetry on powders: 28% off on average (our mark is 25%), and 7 are too large in size; the changes between them are 79% off (mark 50%), and 37 of 49 go the right way. This missed our marks. The measurements disagree too: monoclinic ZrO2 has 3.45 J/m² by its heat of solution (Radha et al., 2009), and 1.93 by that of adsorbing water (Drazin and Castro, 2015).", "r²SCAN+rVV10's shifts of the outer atoms, against 18 from diffraction on TiO2, Al2O3, MgO and ZnO: 64% off on average (our mark is 40%), and 12 are too large in size; 16 of 18 have the right sign. This missed our marks.", "The crystals' ionisation energies in HSE06, one-shot or self-consistent, against 9 from photoemission on oxides and GaN: 7% off on average (our mark is 10%), and 3 are too large in size; the changes between them are 71% off (mark 50%), and 24 of 27 go the right way. This missed our marks.", "A search with twice the effort, from another seed, found a lower form, by over 0.02 J/m², in 0 of 40 bare films that keep their phase. The largest gain was 0.00 J/m², or 0% of their mean surface energy.", "The records give the forms so found, but a film with no such start may have missed as much.", "In PBEsol, Quantum ESPRESSO's energies for each area differ from VASP's by 1.1% on average, in 82 of our bare films.", "On average over the 348 of our bare HfO2 films that had both, one-shot HSE06 differs from self-consistent HSE06 by 0.3% in the energy for each area, +0.05 eV (+0.6%) in the ionisation energy and +0.13 eV (+2.5%) in the gap.", "Another code, our DFT code, with its own PAW files, puts the polar, antipolar and tetragonal crystals' r²SCAN+rVV10 energies over the monoclinic's within 2.1 meV per cation of VASP's, and within 3.5%."], "doubts": ["Some of these results are doubtful; see the notes after them."], "thickness_at_the_crystal's_density_nm": 1.47, "r²SCAN+rVV10_phase": "Of the 53 bonds that its middle has as cut, it has broken 0, and it has made 0 new. As vectors they lie 0.11 Å from the crystal's. The coordination there is 6.6. So it keeps its phase.", "energies": {"about": "The film's energy over that of its crystal, for the area of its two faces, so it's their mean.", "excess_energy_J_per_m2": {"r²SCAN+rVV10": 1.727, "r²SCAN": 1.481, "PBEsol": 1.39, "LDA": 1.592, "one-shot HSE06": 1.328, "spread_as_percent_of_the_main_value": 23}, "the_compound's_usual_phase": "monoclinic (P2₁/c)", "the_film's_energy_over_that_phase's_crystal_meV_per_cation": {"r²SCAN+rVV10": 529.0, "r²SCAN": 476.8, "PBEsol": 449.7, "LDA": 494.8, "one-shot HSE06": 444.3}, "its_own_crystal's_part_of_that_meV_per_cation": {"r²SCAN+rVV10": 44.8, "r²SCAN": 61.7, "PBEsol": 60.0, "LDA": 48.6, "one-shot HSE06": 71.9}}, "r²SCAN+rVV10_stress": {"principal_strains_percent": [-0.99, -1.27], "energy_gained_by_freeing_the_lattice_meV_per_cation": 10.0}, "r²SCAN+rVV10_polarisation": {"the_crystal's_bound_charge_by_formal_charges": "0.91 e on each face of the cell (33 μC/cm²), positive on the bottom", "cations'_mean_shift_against_the_anions_along_x_y_and_the_normal_A": {"in_the_crystal": [0.204, -0.114, -0.168], "in_the_film's_middle": [0.2, -0.1, -0.063]}, "about_that_shift": "The film's is the crystal's, plus the mean change in each middle cation's offset from the centre of the 8 anions that are its nearest in the unstrained crystal. ", "that_shift_in_the_middle_along_the_crystal's_as_percent_of_it": 76}, "levels_eV": {"the_top's_vacuum_over_the_bottom's": {"r²SCAN+rVV10": 2.4, "r²SCAN": 2.4, "PBEsol": 2.18, "LDA": 2.17}, "about_the_edges": "Against the vacuum beside each face. The film's own edges are its last filled and first empty levels, wherever in the film they lie. The crystal's edges are those of the bulk, placed by the mean potential at the middle layers' cations, so they leave out surface states and confinement.", "the_film's_own_edges": {"r²SCAN+rVV10": {"top": {"ionisation_energy": 7.37, "electron_affinity": 4.52}, "bottom": {"ionisation_energy": 4.97, "electron_affinity": 2.13}, "gap": 2.85}, "one-shot HSE06": {"top": {"ionisation_energy": 8.11, "electron_affinity": 4.1}, "bottom": {"ionisation_energy": 5.71, "electron_affinity": 1.7}, "gap": 4.01}}, "the_crystal's_edges": {"r²SCAN+rVV10": {"top": {"ionisation_energy": 8.57, "electron_affinity": 3.6}, "bottom": {"ionisation_energy": 6.18, "electron_affinity": 1.2}, "gap": 4.98}, "one-shot HSE06": {"top": {"ionisation_energy": 9.33, "electron_affinity": 3.1}, "bottom": {"ionisation_energy": 6.93, "electron_affinity": 0.7}, "gap": 6.23}}}, "r²SCAN+rVV10_structure": {"about": "Coordinations are Hoppe's effective ones, with their weighted bond lengths. An anion's charge is Bader's, with its hydrogens'. A face's anions are those down to 1.2 Å under its outer layer of cations.", "space_group_within_0.05_A": "P1", "its_cut_leaves_two_like_faces": false, "the_crystal": {"coordination": 6.8, "bond_A": 2.131, "bader_charge_e": 2.67, "anions": ["4 O on 3 cations at 2.10 Å, -1.32 e", "4 O on 4 cations at 2.17 Å, -1.34 e"]}, "layers_of_cations_from_the_top": {"coordination": [5.7, 6.7, 6.6, 6.7, 5.7], "bond_A": [2.098, 2.116, 2.115, 2.115, 2.104], "bader_charge_e": [2.64, 2.66, 2.66, 2.66, 2.63]}, "spacings_between_them_A": [2.98, 2.992, 2.991, 2.98], "their_changes_from_the_crystal's_percent": [1.4, 1.8, 1.8, 1.4], "each_face's_anions_and_any_foreign_ones_inside": {"top": ["2 O on 2 cations at 1.98 Å, -1.25 e", "4 O on 3 cations at 2.12 Å, -1.33 e", "2 O on 4 cations at 2.18 Å, -1.33 e"], "bottom": ["1 O on 2 cations at 2.01 Å, -1.29 e", "5 O on 3 cations at 2.15 Å, -1.34 e", "2 O on 4 cations at 2.16 Å, -1.34 e"]}, "cell_A": [[7.036, 0.005, 0.0], [3.506, 6.242, 0.0], [0.0, 0.0, 28.1]], "fractional_positions": {"O": "0.2561 0.2678 0.7506; 0.7465 0.9443 0.7423; 0.3107 0.8530 0.7362; 0.7916 0.3282 0.7348; 0.1408 0.6421 0.7102; 0.6688 0.6741 0.6868; 0.1204 0.1724 0.6744; 0.5208 0.2591 0.6742; 0.9310 0.9445 0.6452; 0.4011 0.6360 0.6349; 0.9913 0.5332 0.6304; 0.4670 0.9912 0.6266; 0.8032 0.3310 0.6037; 0.3315 0.3548 0.5800; 0.7898 0.8577 0.5703; 0.1776 0.9439 0.5670; 0.5889 0.6316 0.5389; 0.0597 0.3247 0.5277; 0.6501 0.2200 0.5233; 0.1305 0.6730 0.5208; 0.4646 0.0151 0.4979; 0.9926 0.0367 0.4740; 0.4465 0.5431 0.4633; 0.8376 0.6328 0.4604; 0.2496 0.3155 0.4319; 0.7177 0.0119 0.4221; 0.3119 0.9043 0.4172; 0.7905 0.3600 0.4146; 0.1246 0.7010 0.3916; 0.6528 0.7223 0.3673; 0.1052 0.2247 0.3566; 0.5013 0.3149 0.3535; 0.9030 0.0095 0.3267; 0.3843 0.6878 0.3149; 0.9743 0.5802 0.3136; 0.4493 0.0422 0.3097; 0.7716 0.3983 0.2716; 0.3012 0.3970 0.2576; 0.7685 0.9008 0.2530; 0.1517 0.9955 0.2494", "Hf": "0.9830 0.9846 0.7151; 0.4639 0.0241 0.7113; 0.9967 0.4526 0.7109; 0.4746 0.5403 0.7070; 0.6636 0.6701 0.6104; 0.6481 0.1584 0.6082; 0.1443 0.2087 0.6028; 0.1302 0.6991 0.5987; 0.3245 0.3510 0.5031; 0.3118 0.8412 0.5007; 0.8035 0.8959 0.4975; 0.7897 0.3871 0.4930; 0.9828 0.0367 0.3972; 0.9741 0.5244 0.3941; 0.4619 0.5803 0.3906; 0.4513 0.0712 0.3866; 0.6545 0.7204 0.2934; 0.6174 0.2123 0.2861; 0.1255 0.2523 0.2844; 0.1028 0.7695 0.2804"}}, "notes_on_the_results": {"doubts": ["By formal charges, the crystal's polarisation and any moved ions leave over 11 μC/cm² on each face. So its energy and stress include those of the field and the changed polarisation throughout it, and aren't its faces' own."]}, "run_times": ["a crystal's r²SCAN+rVV10 relaxation in VASP, with steps from PET-MAD (12 atoms): 430 s on 8 vCPUs (AMD EPYC).", "a search of the faces with the learned potential PET-MAD, 2 runs (60 atoms): 342 to 539 s each on 16 vCPUs (AMD EPYC, Intel Xeon).", "a film's r²SCAN+rVV10 relaxation in VASP, with steps from PET-MAD, 4 runs (60 atoms): 754 to 2,209 s each on 16 vCPUs (AMD EPYC, Intel Xeon).", "relaxations with the learned potential PET-MAD (60 atoms): 81 s on 8 vCPUs (Intel Xeon).", "a film's single points in VASP, in r²SCAN+rVV10, r²SCAN, PBEsol and the LDA, with Bader's charges by critic2 (60 atoms): 1,711 s on 16 vCPUs (Intel Xeon).", "a film's one-shot HSE06 single point in VASP, after one in r²SCAN+rVV10 (60 atoms): 1,077 s on 16 vCPUs (AMD EPYC).", "a crystal's single points in VASP, in r²SCAN+rVV10, r²SCAN, PBEsol and the LDA, with Bader's charges by critic2, 2 runs (12 atoms): 207 to 257 s each on 8 vCPUs (AMD EPYC).", "a crystal's one-shot HSE06 single point in VASP, after one in r²SCAN+rVV10, 3 runs (12 atoms): 124 to 188 s each on 8 vCPUs (AMD EPYC).", "a crystal's r²SCAN+rVV10 relaxation in VASP, with steps from PET-MAD (12 atoms): 473 s on 16 vCPUs (AMD EPYC).", "a crystal's single points in VASP, in r²SCAN+rVV10, r²SCAN, PBEsol and the LDA, with Bader's charges by critic2 (12 atoms): 176 s on 16 vCPUs (AMD EPYC)."]}